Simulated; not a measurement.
{"step": "Al(CH3)3* → Al(CH3)2* + CH3*", "covered_by": "iPr-amd*, 2 in the cell, or 1.1 a nm²", "abbreviations": {"iPr-amd": "N,N'-diisopropylacetamidinate, C8H17N2"}, "face": "θ-CuAl₂(001)", "about": "Part of a network of reactions for the thermal atomic layer deposition of CuAl2 on itself. The slab was cut from the crystal at rev-vdW-DF2's lattice (a = 6.044, c = 4.870 Å), and is 7.1 Å thick, with its lowest 55% of atoms held and Al outermost. In rev-vdW-DF2 it had the lowest surface energy of 29 endings of 9 low-index faces that aren't polar, each in its smallest cell, at chemical potentials midway between those of the film's equilibria with its two neighbouring solids. In rev-vdW-DF2's tests of this slab with Cl, CO and an adatom, a finer k-mesh than the energies' moved an energy of adsorption by up to 0.07 eV (5.8%), a wider cell (where the site was the same) by 0.02 eV (1.8%), and more held layers by 0.10 eV (8.0%), where the percentages are of those energies' mean size. The film is taken to be this form of the crystal, though it may grow in another, or be amorphous.", "method": "Plane-wave PAW DFT in our DFT code. rev-vdW-DF2 made the structures and vibrations, from starts that learned potentials proposed, and r²SCAN+rVV10, optB88-vdW and RPBE are single points on those structures. optB88-vdW is close kin to rev-vdW-DF2, so their agreement shows little. RPBE has no dispersion, so it binds large fragments too weakly, to the slab and to each other. A star marks what is adsorbed. Energies are electronic, with no zero-point energy unless they say so. PET-MAD ran with D3 dispersion. The slab is Al80Cu30, with its lowest 60 atoms held, in a cell of 1.83 nm² by 25 Å, with a dipole correction. Its k-mesh is 2×2 shifted for structures and 3×3 for energies, which are extrapolated from a Gaussian smearing of 0.2 eV. Each energy had a search for lower electronic states. rev-vdW-DF2's also tested for a magnet, and the other methods have spin only where it found one. In a bond or a structure the slab's atoms are marked (s) and the layer's (l), and z is from the slab's highest atom under the layer alone. Atoms count as bonded within 1.22 times the sum of their covalent radii plus 0.1 Å, and hollows of different stacking aren't told apart. Wavenumbers are with the slab held still, so by the reduced mass the stretch of a bond to one of its atoms is too low, by up to about half where that atom is much the lighter. The layer is held still too, so the stretch of a heavy atom's bond to one of its light atoms can be several times too low. The layer's copies are spectators, and whatever the equation names is added to them. Every structure has that same count, which stay whole on the slab but are arranged anew, and its energy is taken against the layer alone, as its own search arranged it, which needn't be the lowest way. What is added can squeeze the spectators into the rest of a small cell, which can cost more than on a wide face at this coverage. Only a metal atom that is added, bare or in a complex, may bond to spectators, and not if one of its ligands is their like. Any other bond to one counts as another species, and so as another step. Whether such a layer would form, or last at a process's temperature, isn't tested here. Each reactant and product is at its lowest found, in a cell of its own with the whole layer. But Al(CH3)3* was sought by landing the free molecule, so a lower form may lie behind a barrier. A path may pass through such a form, and the values still count from the given one.", "the_layer_alone_in_rev-vdW-DF2": {"copies_by_their_bonds": {"N to 1 Al (×2)": 2}}, "search": "The learned potential PET-MAD began 18 scans and 40 guesses with the bonds half made, tried tops in 64 further arrangements of the spectators, and refined the lowest. DFT tried 3 of its lowest paths, and a lower one may exist. Moves between sites, of the spectators too, are taken to be faster than the step.", "known_errors": ["Against 15 barriers of small molecules on Ru, Rh, Ir and NiAl, derived from measurements (three are those of functionals that match molecular beams, one of them RPBE), the mean absolute error was 0.41 eV (46% of the mean size) in rev-vdW-DF2, 0.50 (55%) in r²SCAN+rVV10, 0.35 (39%) in optB88-vdW and 0.16 (18%) in RPBE. On average rev-vdW-DF2 put the 7 from the gas 0.56 eV (77%) too low, the 5 splittings on the surface 0.29 eV (31%) too low and the 3 recombinations 0.28 eV (22%) too high. In rev-vdW-DF2, 29 differences between them of over 0.2 eV (0.87 on average) were 58% off, and 86% had the right sign. So rev-vdW-DF2 missed our pass mark (0.2 eV and 25%, with differences under 50% off and 85% right in sign). RPBE met it. Trends between faces are barely tested. No measured case had a halogen, a precursor or a large ligand, or was on Mo or a silicide.", "In all 26 whole reactions that were checked against tabulated enthalpies (of metal halides, carbonyls and RuO₄), all four methods put the way from the gaseous precursor to the film too far uphill, by a mean 1.6 to 1.9 eV a molecule (47% to 57% of the mean size). Their spread doesn't show this error, and how it's shared among the steps is unknown.", "That check is of clean faces. Among spectators only two values were checked, water's binding among O on Ru and CO's barrier to burning among O on Rh (with 0.44 of a layer, against the measured 0.5), and the mean absolute error was 0.18 eV (20% of the mean size) in rev-vdW-DF2, 0.33 (37%) in r²SCAN+rVV10, 0.18 (21%) in optB88-vdW and 0.27 (30%) in RPBE. These are too few for a pass.", "A lower arrangement may exist. A fragment that is no step's reactant has seldom had such a start.", "Of 161 random states and tops on covered faces, a search twice as long from another seed found one lower by over 0.1 eV for 29 (18%), by 1.12 eV at most, and only a higher one for 25. It found one for 1 of the 2 that had none.", "In 14 random cases with no spin in the narrower cells, VASP's r²SCAN+rVV10 gave the saddles' heights over their two ends within 0.008 eV of this program's on average (1.0% of their mean size), and 0.04 eV at worst."], "outcome": "The top is a saddle that was converged on DFT's forces, with a negative curvature along its mode. DFT relaxations from its two sides gave the structures before and after it. Those could stop at 0.05 eV/Å, so either may be a shelf and no true minimum.", "top_above_the_reactants_eV": {"covered": {"rev-vdW-DF2": 0.32, "r²SCAN+rVV10": 0.34, "optB88-vdW": 0.38, "RPBE": 0.28, "range": "0.10 eV, 30% of their mean size (0.06 eV without RPBE)"}, "clean": {"rev-vdW-DF2": 0.16, "r²SCAN+rVV10": 0.1, "optB88-vdW": 0.23, "RPBE": 0.29}}, "top_above_the_free_molecule_eV": {"covered": {"rev-vdW-DF2": -0.67, "r²SCAN+rVV10": -0.81, "optB88-vdW": -0.72, "RPBE": 0.56, "range": "1.37 eV, 199% of their mean size (0.14 eV without RPBE)", "signs": "differ, but only by RPBE's"}, "clean": {"rev-vdW-DF2": -0.82, "r²SCAN+rVV10": -1.03, "optB88-vdW": -0.8, "RPBE": 0.08}}, "top_above_the_products_eV": {"covered": {"rev-vdW-DF2": 0.44, "r²SCAN+rVV10": 0.35, "optB88-vdW": 0.48, "RPBE": 0.66, "range": "0.31 eV, 64% of their mean size (0.13 eV without RPBE)"}, "clean": {"rev-vdW-DF2": 0.23, "r²SCAN+rVV10": 0.16, "optB88-vdW": 0.25, "RPBE": 0.38}}, "reaction_energy_eV": {"covered": {"rev-vdW-DF2": -0.13, "r²SCAN+rVV10": 0.0, "optB88-vdW": -0.1, "RPBE": -0.38, "range": "0.38 eV, 249% of their mean size (0.13 eV without RPBE)", "signs": "too near zero to tell"}, "clean": {"rev-vdW-DF2": -0.06, "r²SCAN+rVV10": -0.05, "optB88-vdW": -0.02, "RPBE": -0.09}}, "rise_of_the_top_from_the_clean_face_eV": {"rev-vdW-DF2": 0.15, "r²SCAN+rVV10": 0.23, "optB88-vdW": 0.08, "RPBE": 0.48, "range": "0.40 eV, 170% of their mean size (0.15 eV without RPBE)", "signs": "agree"}, "entrance": "PET-MAD pressed the molecule through the layer onto the slab and lifted it off in several ways, and DFT relaxed only the highest point of the lowest one or two, with the height of its centre held and springs that keep its bonds from stretching far, which can raise it. A point whose layer then moved by over 0.8 Å is passed over, so the easiest way in may be lower. It lay 4.0 Å from the slab, and at -0.36 eV against the free molecule in rev-vdW-DF2. So no clear barrier over the gas was seen, but the potential may hide one further in. The layer moved by up to 0.6 Å in that relaxation, so a point further in may lie higher.", "rates": {"about": "By transition-state theory, at kT/h over the highest in free energy of the top and the two sides, with no tunnelling, diffusion or count of equivalent paths. Where two fragments meet, a constant is per site, and is to be multiplied by both coverages. The adsorbate's atoms vibrate harmonically on a rigid slab, with imaginary modes and those under 50 cm⁻¹ raised to that, which understates the entropy of what is loosely bound. They leave out the layer's own vibrations and the entropy of its arrangements.", "°C": [200, 300, 400], "forward": {"rev-vdW-DF2_zero_point_change_to_the_top_eV": 0.0, "rev-vdW-DF2_prefactor_over_the_top_at_300_°C_per_s": "9.6e+11", "log10_rate_constant_per_s": {"rev-vdW-DF2": [8.6, 9.2, 9.6], "r²SCAN+rVV10": [8.3, 8.9, 9.4], "optB88-vdW": [8.0, 8.7, 9.2], "RPBE": [9.0, 9.5, 9.9], "range": [1.0, 0.8, 0.7], "range_without_RPBE": [0.6, 0.5, 0.4]}}, "backward": {"rev-vdW-DF2_zero_point_change_to_the_top_eV": 0.03, "rev-vdW-DF2_prefactor_over_the_top_at_300_°C_per_s": "1.9e+11", "log10_rate_constant_per_s": {"rev-vdW-DF2": [6.3, 7.2, 7.8], "r²SCAN+rVV10": [7.3, 8.0, 8.5], "optB88-vdW": [5.9, 6.8, 7.5], "RPBE": [4.0, 5.3, 6.1], "range": [3.3, 2.7, 2.4], "range_without_RPBE": [1.4, 1.2, 1.0]}}, "from_the_gas": {"about": "Of an ideal gas that is trapped at every collision, and then either leaves or takes this step, on 15 sites a nm². It assumes a free way to where the path begins, which may be a ready hole in the layer, so the real chance may be orders of magnitude lower.", "collisions_per_site_and_s_at_10_Pa": [9500.0, 8600.0, 8000.0], "log10_chance_per_collision_if_the_way_in_is_free": {"rev-vdW-DF2": [-0.1, -0.6, -1.3], "r²SCAN+rVV10": [0.0, -0.1, -0.4], "optB88-vdW": [0.0, -0.4, -1.0], "RPBE": [-12.6, -11.4, -10.5], "range": [12.6, 11.3, 10.1], "range_without_RPBE": [0.1, 0.5, 0.9]}}}, "in_rev-vdW-DF2": {"apart": {"Al(CH3)3*": "Al to 2 Al; C to 1 Al", "Al(CH3)2*": "Al to 4 Al and 1 Cu", "CH3*": "C to 1 Al"}, "along_the_path": {"before": {"eV_against_the_top_on_the_structures_mesh": -0.06, "parting_Al1–C10_Å": 2.18, "bonded": "Al to 2 Al and 1 Cu; C to 1 Al"}, "top": {"eV_against_the_top_on_the_structures_mesh": 0.0, "parting_Al1–C10_Å": 2.68, "bonded": "Al to 3 Al and 1 Cu; C to 1 Al"}, "after": {"eV_against_the_top_on_the_structures_mesh": -0.03, "parting_Al1–C10_Å": 3.19, "bonded": "Al to 3 Al and 1 Cu; C to 1 Al"}}, "at_the_top": {"bonds_to_the_slab_Å": {"Al1–Cu(s)": [2.57], "Al1–Al(s)": [2.82, 2.85, 2.88], "C10–Al(s)": [2.07]}, "own_bonds_Å": {"Al1–C2": 2.0, "Al1–C6": 2.04}, "bader_charge_e": -0.4, "bader_charges_e": {"Al1": 1.88, "C2": -0.69, "C6": -0.72, "C10": -0.76}, "work_function_eV": {"the_layer_alone": 2.96, "with_it": 3.07}, "wavenumbers_cm-1": "86i 76 94 126 128 135 152 175 188 200 234 258 400 505 556 567 600 621 651 666 681 1144 1155 1165 1381 1385 1389 1395 1401 1406 2896 2897 2902 2972 2974 2980 2990 3001 3024", "to_the_nearest_spectators_Å": ["H11–H(l) 2.58", "Al1–H(l) 3.02"], "structure_Å": "Al1 0.00 0.00 1.38; C2 1.06 1.09 2.68; H3 1.11 2.16 2.43; H4 0.58 0.99 3.67; H5 2.10 0.72 2.75; C6 -0.88 -1.58 2.32; H7 -0.50 -1.48 3.35; H8 -0.61 -2.60 1.98; H9 -1.98 -1.53 2.36; C10 -2.10 1.52 2.05; H11 -1.49 2.27 2.57; H12 -3.15 1.89 2.05; H13 -2.12 0.59 2.64; Cu(s) 0.06 0.34 -1.17; Al(s) -1.86 1.67 0.00; Al(s) -1.53 -1.50 -0.45; Al(s) 1.97 -1.17 -0.38; H(l) -2.89 4.43 2.71; H(l) 1.94 -1.87 2.74"}}, "notes": ["Some of the clean face's values are from a cell of another width.", "In RPBE the reactant lies above the free molecule at this structure, so barriers and rates from that state mean little there."], "run_times": ["a search for a fragment's layers with the learned potential PET-MAD (245 atoms): 4,345 s on 16 vCPUs (AMD EPYC).", "anneals by molecular dynamics, and relaxations with a learned potential, and not DFT (164 atoms): 120 s on one shared H100.", "relaxations with a learned potential, and not DFT (164 atoms): 2 s on one shared H100.", "rev-vdW-DF2 relaxation of a slab in our DFT code, 5 runs (164 atoms): 231 to 304 s each on 16 vCPUs (AMD EPYC).", "rev-vdW-DF2 single point on a slab in our DFT code, with a search for lower electronic states, 4 runs (164 to 177 atoms): 42 to 429 s each on 16 vCPUs (AMD EPYC, Intel Xeon).", "a search for a fragment's poses with the learned potential PET-MAD (123 atoms): 1,104 s on 16 vCPUs (AMD EPYC).", "a search for a step's saddles with the learned potential PET-MAD, 2 runs (123 to 177 atoms): 968 to 2,191 s each on 16 vCPUs (AMD EPYC, Intel Xeon).", "a search for a fragment's poses among spectators with the learned potential PET-MAD (177 atoms): 4,432 s on 16 vCPUs (AMD EPYC).", "rev-vdW-DF2 search for a saddle and its ends in our DFT code, with the learned potential PET-MAD choosing the steps (177 atoms): 1,154 s on 16 vCPUs (AMD EPYC).", "r²SCAN+rVV10 single point on a slab in our DFT code, with a search for lower electronic states, 2 runs (164 to 177 atoms): 178 to 453 s each on 16 vCPUs (AMD EPYC, Intel Xeon).", "optB88-vdW single point on a slab in our DFT code, with a search for lower electronic states, 2 runs (164 to 177 atoms): 101 to 250 s each on 16 vCPUs (Intel Xeon).", "RPBE single point on a slab in our DFT code, with a search for lower electronic states, 2 runs (164 to 177 atoms): 65 to 83 s each on 16 vCPUs (AMD EPYC, Intel Xeon).", "rev-vdW-DF2 force constants of an adsorbate by finite differences in our DFT code, 3 runs (177 atoms): 507 to 2,065 s each on 16 vCPUs (AMD EPYC, Intel Xeon)."]}